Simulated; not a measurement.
{"formula": "LiNiPaS3", "space_group": "P2_1/m", "property": "refractive index and optical absorption", "method": {"name": "r²SCAN by independent particles, moved to HSE06's gap, without excitons, local fields, phonons or spin–orbit coupling", "program": "dft", "known_error": "In our tests on 54 crystals with direct gaps over 1.2 eV, it missed the refractive index measured below the gap by 3% on average, while Abbe numbers were about a quarter too high, and absorption near the edge was often only half the measured."}, "notes": ["The onsets share the error of HSE06's gap. In our three tests on gaps that end in an empty f level, HSE06 without spin–orbit coupling lay 0 to 1.1 eV above the measured optical gap.", "The remaining notes are on the crystal's structure and ground state.", "Few compounds of Pa have been made, so a missing competing phase is likelier than usual.", "The ground state's two gaps alone don't show whether spin–orbit coupling has inverted the bands.", "With spin–orbit coupling a gap in r²SCAN is usually too narrow, unless the bands are inverted, so it needn't be nearer the real one than the gap without."], "caution": "Some of these results are doubtful; see the notes after them.", "structure": {"cell": {"a": 7.486, "b": 3.723, "c": 7.992, "beta": 102.1}, "sites": [["Li", "2e", 0.1448, 0.25, 0.1585], ["Ni", "2e", 0.5904, 0.25, 0.586], ["Pa", "2e", 0.6778, 0.25, 0.2492], ["S", "2e", 0.0953, 0.25, 0.838], ["S", "2e", 0.2717, 0.25, 0.4872], ["S", "2e", 0.5879, 0.25, 0.8643]], "relaxed_in": "r²SCAN", "starting_structure": "a calculated one from the Alexandria database"}, "values": {"refractive_index_at_long_wavelengths": 3.82, "electronic_permittivity": 14.6, "refractive_index_at_589_nm": 2.97, "refractive_index_at_589_nm_by_polarisation": {"at 4° from c": 3.21, "nearly perpendicular to the bc plane": 2.7, "along b": 3.1}, "birefringence_at_long_wavelengths": 0.83, "birefringence_at_589_nm": 0.513, "abbe_number": null, "onset_of_direct_absorption_at_1_per_μm_eV": 0.77, "onset_above_band_gap_eV": 0.13, "onset_of_direct_absorption_at_10_per_μm_eV": 1.12, "direct_absorption_at_589_nm_per_μm": 38, "efficiency_of_an_ideal_solar_cell_0.5_μm_thick_by_direct_absorption_percent": 18.9}, "ground_state": {"method": "r²SCAN", "program": "dft", "energy_above_hull_meV_per_atom": 35, "magnetic_order": "none"}, "notes_on_the_results": {"notes": ["Every transition is moved up by 0.40 eV, which makes the least direct gap 0.77 eV, as in HSE06. The band gap in HSE06 is 0.64 eV, and without phonons nothing is absorbed between the two.", "The transition across r²SCAN's least direct gap, at Γ, is weak: its Kane energy 2|p|²/m is 0.08 eV, as a mean over polarisations. That is summed over the 2 transitions within about 0.03 eV of the lowest. No transition at that point up to 3.0 eV higher has a mean Kane energy of 1 eV.", "Some polarisation reaches 1 per μm at 0.77 eV, and at 0.87 eV all of them do, a spread of 0.09 eV. The first polarisation lies at 29° from a and the last at 18° from c, 89° apart.", "Up to 8 eV, the mean ε₂, smoothed by 0.1 eV, has peaks of 15 at 1.2 eV, 11 at 2.0 eV and 7.9 at 4.1 eV.", "Light of 589 nm lies above the direct gap, so the index there is the real part of a complex one, which we haven't tested and which can change fast with the wavelength. The mean index doesn't rise from 656 nm to 486, where it is 3.32 and 2.64, so it has no Abbe number.", "Sunlight (AM1.5G) offers 61.1 mA/cm² above the band gap of 0.64 eV, of which a film 500 nm thick on a mirror, with no reflection at its front, absorbs 55.6 by direct transitions. With only the radiative loss of a perfect absorber with that gap, a film's efficiency would be 18.9%. That is as uncertain as the absorption near the edge.", "The shift exceeds the gap that it corrects, so the strength of the absorption near the edge is uncertain. If p, d or f levels of Pa form a band edge, spin–orbit coupling mixes them, which can brighten a weak or forbidden transition, though not one that parity forbids, and can shrink the spread between polarisations. r²SCAN misplaces the f levels of Pa, so the transitions from or to them are unreliable.", "Spin–orbit coupling, which is left out, narrows the least direct gap by 0.05 eV, and may move the onsets by as much.", "The remaining notes are on the crystal's structure and ground state.", "In r²SCAN, a gap as narrow as this crystal's is often half the real one, or less."]}, "run_times": {"this_property": ["HSE06 single point with band energies, 2 runs (12 atoms, 72 k-points, bands at 5 k-points): 2.9 to 3.2 min each on 16 vCPUs (Intel Xeon).", "HSE06 single point (12 atoms, 72 k-points): 99 s on 16 vCPUs (Intel Xeon).", "r²SCAN single point with independent-particle optics (12 atoms, 150 k-points, 75-point k-mesh for the optics, 130 bands, k·p interpolation between the k-points): 2.4 min on 4 vCPUs (Intel Xeon).", "r²SCAN single point with independent-particle optics (12 atoms, 150 k-points, 1 k-point for the optics, 49 empty bands): 1.9 min on 4 vCPUs (Intel Xeon).", "Together these used 2.4 vCPU-hours."]}}